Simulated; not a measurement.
{"formula": "YCu3Zn", "space_group": "I4mm", "property": "relaxed structure and formation energy", "method": {"name": "r²SCAN", "program": "dft", "known_error": "On alloys and other crystals with few anions or none in our tests, it missed measured formation enthalpies by 0.05 eV per atom and volumes by 1.5% on average. Its competing phases and elements may have used any of our builds. Put on one zero, their energies agreed within 0.13 meV per atom in nine of ten, but about one magnetic run in fifty ended in another state."}, "notes": ["The hull is built from a list of measured and predicted phases of these elements, in the same method. Most of those were relaxed by a learned potential and then loosely by DFT, which in a few left the potential's cell as it was.", "In our tests the cohesive energies of 22 transition metals missed by 0.4 eV per atom on average, and a compound carries its elements' errors in proportion.", "The states at the Fermi level are averaged over about 0.1 eV.", "A label such as Cu1 counts that element's sites, in the structure's order.", "The formation energy is relative to hcp Y (ferromagnetic in r²SCAN, unlike the real metal; the moments lower that metal by about 40 meV per Y atom), fcc Cu and hcp Zn.", "Our list of phases has no other structure of this formula, so none was compared."], "structure": {"cell": {"a": 3.883, "c": 10.689}, "sites": [["Y", "2a", 0, 0, 0], ["Cu", "2a", 0, 0, 0.3955], ["Cu", "4b", 0, 0.5, 0.2594], ["Zn", "2a", 0, 0, 0.6219]], "relaxed_in": "r²SCAN", "before_relaxation": {"source": "a calculated one from the Alexandria database", "space_group": "I4mm", "cell": {"a": 4.089, "c": 10.021}, "sites": [["Y", "2a", 0, 0, 0], ["Cu", "2a", 0, 0, 0.3886], ["Cu", "4b", 0, 0.5, 0.2577], ["Zn", "2a", 0, 0, 0.6245]]}}, "values": {"formation_energy_eV_per_atom": -0.175, "energy_above_hull_meV_per_atom": 90, "cohesive_energy_eV_per_atom": 3.63, "band_gap_eV": 0.0, "states_at_fermi_level_per_eV_per_atom": 0.49, "unenhanced_sommerfeld_coefficient_mJ_per_K2_per_mol_of_atoms": 1.16, "density_g_per_cm3": 7.11, "volume_Å3_per_atom": 16.12, "magnetic_order": "none", "dimensions_of_bonding": 3, "is_polar": true, "nearest_neighbours_Å": {"Cu–Zn": 2.42, "Cu–Cu": 2.43, "Y–Cu": 2.96}, "neighbours": {"Y": "12 Cu (4 at 2.96, 4 at 3.22 and 4 at 3.39 Å) and 4 Zn at 3.04 Å", "Cu1": "1 Zn at 2.42 Å, 4 Cu at 2.43 Å and 4 Y at 2.96 Å", "Cu2": "6 Cu (2 at 2.43 and 4 at 2.75 Å), 2 Zn at 2.44 Å and 4 Y (2 at 3.22 and 2 at 3.39 Å)", "Zn": "5 Cu (1 at 2.42 and 4 at 2.44 Å) and 4 Y at 3.04 Å"}, "shortest_distances_of_other_pairs_Å": {"Y–Y": 3.88, "Zn–Zn": 3.88}, "lowest_mixture_of_other_formulas": [{"formula": "YCu5", "space_group": "P6/mmm", "share_of_atoms": 0.533, "formation_energy_eV_per_atom": -0.194, "structure_is_from": "the Materials Project"}, {"formula": "Y2Cu7Zn3", "space_group": "P2/m", "share_of_atoms": 0.267, "formation_energy_eV_per_atom": -0.27, "structure_is_by_analogy": true}, {"formula": "YZn2", "space_group": "Imma", "share_of_atoms": 0.2, "formation_energy_eV_per_atom": -0.453, "structure_is_by_analogy": true}], "energy_above_that_mixture_meV_per_atom": 90}, "notes_on_the_results": {"notes": ["DFT reaches this structure both by itself and after a learned potential has taken the relaxation's first steps. No distortion of lower symmetry was looked for, except any that an order of spins or orbitals brings, so the crystal may be unstable against one.", "No lower state came from starting with parallel or opposed spins."]}, "run_times": {"relaxation_and_ground_state": ["The learned potential PET-MAD, first guess at the structure, which DFT may not use (5 atoms): 11 s on 4 vCPUs (AMD EPYC).", "r²SCAN single point, 11 runs: from 8 s (5 atoms, 392 k-points, light settings) to 31 s (10 atoms, 200 k-points, spin-polarised, light settings) on 4 vCPUs (Intel Xeon), summing to 2.8 min.", "r²SCAN single point (10 atoms, 288 k-points, spin-polarised, light settings): 34 s on 16 vCPUs (Intel Xeon).", "r²SCAN relaxation, 4 runs (5 atoms): from 12 s (512 k-points, 2 steps) to 34 s (1,125 k-points, 6 steps) on 4 vCPUs (Intel Xeon), summing to 94 s.", "r²SCAN single point with band energies (5 atoms, 576 k-points, bands at 256 k-points): 17 s on 4 vCPUs (Intel Xeon).", "Together these used 28 vCPU-minutes."]}}